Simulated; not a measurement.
{"formula": "Y3Pt2Si4", "space_group": "C2/m", "property": "optical response and colour of a metal", "method": {"name": "r²SCAN", "program": "dft", "known_error": "In our tests on 21 metals, its reflectance near 633 nm missed the measured one by 4 percentage points in the median, but by 19 to 28 in copper, TiN and AuAl₂, and in an earlier test by 38 in VN."}, "notes": ["The spectrum is that of independent particles, without local fields or spin–orbit coupling. The free electrons' damping isn't calculated, but taken as 0.1 eV. The transitions between bands are smeared by 0.1 eV, and their lifetimes, which would smooth peaks and dips, are left out.", "A reflectance is a flat surface's at normal incidence, and the colour is that of its mirror reflection in daylight. They and ε are means over polarisations. The film is free-standing and has that mean ε, and the sunlight is AM1.5G. The sphere is far smaller than the wavelength, and a value for a range is a mean over photon energy. The dip is the lowest clear local minimum from 390 to 750 nm, and its place is only rough.", "The lowest plasmon is taken as the first energy at which ε₁ rises through zero with an ε₂ under 2, or under 5 if that zero is sharp. The strongest peak of energy loss can lie far higher. Over 8 eV ε₁ often grazes zero, so the plasmon can be many eV wide, and another zero could have counted. Its energy hasn't been tested against measurement."], "values": {"unscreened_plasma_energy_of_free_electrons_eV": 3.26, "least_unscreened_plasma_energy_over_polarisations_eV": 2.51, "polarisation_of_plasmon_and_onset": "in the direction in which the crystal conducts best", "lowest_plasmon_eV": 16.08, "interband_onset_eV": null, "reflectance_percent": {"450 nm": 34, "550 nm": 45, "633 nm": 53, "650 nm": 53}, "permittivity_at_633_nm": {"ε1": -2.4, "ε2": 13}, "dip_in_reflectance": {"wavelength_nm": 440, "reflectance_percent": 34}, "interband_ε2": {"0.5 eV": 66, "0.75 eV": 38, "1 eV": 25, "1.25 eV": 21, "1.5 eV": 19, "2 eV": 13, "3 eV": 9.3, "5 eV": 9.5}, "plasmonic_quality_−ε1/ε2_at_633_nm": 0.18, "colour_CIELAB": {"L*": 73, "a*": 4, "b*": 12, "C*": 13}, "sunlight_absorbed_by_an_opaque_piece_percent": 48, "daylight_through_a_10_nm_film_percent": 39, "width_of_hyperbolic_range_eV": 0.0, "absorption_of_a_small_sphere_in_water_um2_per_um3": {"400 to 700 nm": 19, "700 to 1350 nm": 6.8}, "mean_interband_ε2_from_800_to_2500_nm": 31}, "structure": {"cell": {"a": 10.804, "b": 4.108, "c": 8.152, "beta": 101.25}, "sites": [["Y", "2a", 0, 0, 0], ["Y", "4i", 0.3344, 0, 0.3344], ["Pt", "4i", 0.3912, 0, 0.7219], ["Si", "4i", 0.0534, 0, 0.3873], ["Si", "4i", 0.2759, 0, 0.9379]], "relaxed_in": "r²SCAN", "starting_structure": "a guess, made by putting other elements into a known structure and scaling its cell"}, "ground_state": {"method": "r²SCAN", "program": "dft", "energy_above_hull_meV_per_atom": 9, "magnetic_order": "none"}, "notes_on_the_results": {"notes": ["The free electrons' plasma energy is 3.26 eV (3.6 along b, 3.6 at 30° from a and 2.5 at 41° from c). The plasmon is given for light polarised in the direction in which the crystal conducts best. That polarisation's ε₁ first rises through zero at 2.47 eV, but with an ε₂ of 7.3 that is too damped to count as a plasmon. The lowest zero that is sharp, or has little loss, is the plasmon at 16.08 eV.", "Up to 8 eV, the mean ε₂ of the transitions between bands has a local peak of 11 at 4.0 eV. For light polarised in the direction in which the crystal conducts best, the ε₂ of the transitions between bands is already over 1 at 0.3 eV, the lowest energy that is looked at, so no onset is given. A clear window, in which it stays under 1 just above the plasmon, is looked for only where the plasmon lies under 5 eV.", "At 633 nm, by axis, ε is −8.7 + 11i along b, −4.1 + 18i at 24° from c and 5.4 + 11i at 35° from a. Depending on the polarisation, the reflectance runs from 38 to 64%, a contrast of 26 points.", "Between 0.5 and 5 eV, a small sphere of it in water absorbs with its most prominent peak at 2.39 eV, where its cross-section for each volume is 23 μm² per μm³ and ε is −0.95 + 7.4i for the polarisation that absorbs most. By 5 eV that cross-section has risen further, to 50. The sphere's plasmon needs ε₁ near −3.5 and a small ε₂.", "From 4.75 eV to 6.69 eV, ε₁ is negative for one polarisation and positive for another, and that is the widest of several such stretches. But to count as hyperbolic it has to be larger in size than ε₂ in both, and no such range is 0.05 eV wide. Within that stretch it comes nearest at 5.64 eV, where ε is −2.5 + 9.3i at 27° from c and 1.8 + 6.6i at 39° from a."]}, "run_times": {"this_property": ["r²SCAN single point with independent-particle optics (9 atoms, 384 k-points, 120 bands, k·p interpolation between the k-points): 37 s on 16 vCPUs (AMD EPYC)."]}}